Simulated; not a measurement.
{"material": "rutile TiO₂ with 1 Er for Ti and 1 Ta for Ti in 16 formula units, in the lowest arrangement found, stress-free", "wanted": "its energy against competing phases", "series": ["rutile TiO₂ with 1 M for Ti and 1 Ta for Ti in 16 formula units, in the lowest arrangement found, stress-free: M changes", "rutile TiO₂ with n times 1 Er for Ti and 1 Ta for Ti, in the lowest arrangement found, stress-free: the share changes", "rutile TiO₂ with 1 Er for Ti in 16 formula units, made neutral, in the lowest arrangement found, stress-free: what makes it neutral changes", "rutile TiO₂ with 1 Er for Ti and 1 M for Ti in 16 formula units, in the lowest arrangement found, stress-free: M changes"], "method": "Plane-wave PAW DFT in VASP 6.6.1 (a patched build, r10), at 0 K and without spin, in a neutral periodic cell, Ti₁₄ErTaO₃₂. It has a cutoff of 600 eV, mostly the GW potentials, a correction for Pulay stress, and 8 k-points, moved a quarter of a step off Γ. The 4f shell of Er is held in the core. The learned potential PET-MAD relaxed all 6 distinct arrangements of the added and missing atoms. It then searched for distortions from 190 shaken starts, and PBEsol relaxed its lowest 6 minima and went on from the lowest. The arrangements had two searches, of which the second and longer favoured symmetric ones, and replaced the first only if PBEsol put it 3 meV per formula unit lower. Each functional relaxed the atoms and the lattice itself, and went on downhill wherever a vibration at Γ was unstable, alone or with a strain, whose stiffness was taken from the learned potential. So only distortions with this cell's period were tried. Each other phase has its own search and relaxations, in a cell and on a k-mesh of its own. The α-PbO₂-type cell had no test of its vibrations in DFT. HSE06's energies are for the r²SCAN+rVV10 structures, as PBEsol's on a fine k-mesh plus the hybrid's change from it on a coarse one.", "definitions": "A formula unit is that of the undoped host, TiO₂, with its share of any added or missing atoms. Energies have no zero-point or thermal part, and no surfaces. A cell's framework is the bonds of the cations on Ti's sites, up to 1.3 times each one's mean length. The cell counts as its phase while it keeps most of the ideal framework's bonds, gains few others, and keeps roughly its shape, so it may be tilted, distorted, or rebuilt around a dopant. Coordinations are Hoppe's effective ones.", "known_errors": ["Against measurements, where the first method is judged by marks that were set beforehand.", "The enthalpy from undoped rutile to anatase, brookite and α-PbO₂-type TiO₂, in r²SCAN+rVV10, PBEsol, the LDA and HSE06: 3 changes are off by 169%, 287%, 240% and 305% of their mean size (mark 50%); the sign is right in 0, 0, 0 and 0 of 3 (mark 100%). That misses.", "Every method here puts undoped anatase, brookite and α-PbO₂-type TiO₂ below rutile, though all three are measured to lie above it.", "In four cases, finer k-meshes moved these energies by up to 1.5 meV per formula unit (6% of that difference), and HSE06's by up to 4 meV (1% of that one).", "A doped cell is one arrangement, and not an average over them. So the arrangement, and the cell's shape, can decide the sign of a change, and of a trend with the share.", "The learned potential slightly favours polar forms. Of the first 135 cells that were searched again from another seed, two ended lower, by 1 and 4 meV per formula unit. "], "the anatase phase's energy over the rutile one's, in meV per formula unit": {"r²SCAN+rVV10": 7.7, "PBEsol": -52.7, "LDA": -22.6, "HSE06": -85.4, "methods_agree_on_the_sign": "no"}, "the α-PbO₂-type phase's energy over the rutile one's, in meV per formula unit": {"r²SCAN+rVV10": -49.3, "PBEsol": -42.1, "LDA": -50.6, "HSE06": -30.9, "methods_agree_on_the_sign": "yes"}, "changes": {"from": "rutile TiO₂, stress-free", "the anatase phase's energy over the rutile one's, in meV per formula unit": {"r²SCAN+rVV10": 12.0, "PBEsol": 10.1, "LDA": 12.0, "HSE06": 5.9, "methods_agree_on_the_sign": "yes"}, "the α-PbO₂-type phase's energy over the rutile one's, in meV per formula unit": {"r²SCAN+rVV10": -22.7, "PBEsol": -19.7, "LDA": -22.1, "HSE06": -24.7, "methods_agree_on_the_sign": "yes"}}, "each_phase_in_r²SCAN+rVV10": {"rutile": {"space_group": "Cm", "a_b_c_A": [4.621, 4.621, 2.992], "volume_per_formula_unit_A3": 31.94, "mean_bond_A_and_coordination": {"Ti": [1.956, 5.9], "Er": [2.165, 6.0], "Ta": [1.979, 6.0]}, "framework's_bonds": {"ideal": 96, "lost": 0, "new": 0}, "largest_shift_from_an_ideal_site_A": 0.27, "HSE06_gap_eV": 3.37}, "anatase": {"space_group": "P1", "a_b_c_A": [3.804, 3.805, 9.707], "volume_per_formula_unit_A3": 35.12, "mean_bond_A_and_coordination": {"Ti": [1.948, 5.8], "Ta": [1.964, 6.0], "Er": [2.144, 5.9]}, "framework's_bonds": {"ideal": 96, "lost": 0, "new": 0}, "largest_shift_from_an_ideal_site_A": 0.23, "HSE06_gap_eV": 3.66}, "α-PbO₂-type": {"space_group": "P1", "a_b_c_A": [4.593, 5.525, 4.93], "volume_per_formula_unit_A3": 31.28, "mean_bond_A_and_coordination": {"Ti": [1.94, 5.5], "Ta": [1.979, 5.7], "Er": [2.177, 5.8]}, "framework's_bonds": {"ideal": 96, "lost": 0, "new": 0}, "largest_shift_from_an_ideal_site_A": 0.32, "HSE06_gap_eV": 4.35}}, "run_times": ["a search with the learned potential PET-MAD, 3 runs (48 atoms): 157 to 429 s each on 16 vCPUs (AMD EPYC, Intel Xeon).", "a search with the learned potential PET-MAD, 3 runs (48 atoms): 333 to 460 s each on 32 vCPUs (AMD EPYC, Intel Xeon).", "PBEsol relaxation in VASP, 20 runs (48 atoms): 105 to 1,296 s each on 32 vCPUs (AMD EPYC, Intel Xeon).", "PBEsol forces on displaced atoms in VASP, 25 runs (48 atoms): 1,232 to 3,185 s each on 32 vCPUs (AMD EPYC, Intel Xeon).", "r²SCAN+rVV10 relaxation in VASP, 4 runs (48 atoms): 606 to 2,187 s each on 32 vCPUs (AMD EPYC).", "PBEsol permittivity and Born charges by perturbation theory in VASP, 3 runs (48 atoms): 2,427 to 3,957 s each on 32 vCPUs (AMD EPYC).", "r²SCAN+rVV10 forces on displaced atoms in VASP, 14 runs (48 atoms): 735 to 3,345 s each on 32 vCPUs (AMD EPYC, Intel Xeon).", "r²SCAN+rVV10 relaxation under constant forces in VASP, 8 runs (48 atoms): 1,419 to 2,703 s each on 32 vCPUs (AMD EPYC, Intel Xeon).", "r²SCAN+rVV10 levels on a fine mesh in VASP (48 atoms): 1,343 s on 32 vCPUs (AMD EPYC).", "PBEsol relaxation under constant forces in VASP, 4 runs (48 atoms): 600 to 1,233 s each on 32 vCPUs (AMD EPYC, Intel Xeon).", "PBEsol levels on a fine mesh in VASP, 4 runs (48 atoms): 592 to 1,090 s each on 32 vCPUs (AMD EPYC, Intel Xeon).", "LDA relaxation in VASP, 3 runs (48 atoms): 272 to 1,236 s each on 32 vCPUs (AMD EPYC, Intel Xeon).", "LDA forces on displaced atoms in VASP, 10 runs (48 atoms): 203 to 2,573 s each on 32 vCPUs (AMD EPYC, Intel Xeon).", "LDA permittivity and Born charges by perturbation theory in VASP (48 atoms): 4,500 s on 32 vCPUs (AMD EPYC).", "LDA relaxation under constant forces in VASP, 4 runs (48 atoms): 414 to 1,321 s each on 32 vCPUs (AMD EPYC).", "LDA levels on a fine mesh in VASP (48 atoms): 960 s on 32 vCPUs (AMD EPYC).", "HSE06 single point in VASP, 3 runs (48 atoms): 2,874 to 6,609 s each on 32 vCPUs (AMD EPYC, Intel Xeon).", "dielectric-dependent hybrid single point in VASP (48 atoms): 2,518 s on 32 vCPUs (AMD EPYC)."]}